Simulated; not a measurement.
{"property": "how strain changes a hop's barrier", "host": "zinc-blende AlAs", "formula": "AlAs", "defect": "Si on a site of Al paired with a vacancy of Al", "symbol": "Si_Al–v_Al", "method": "Plane-wave PAW DFT, in a supercell of 256 sites with one k-point away from Γ, Gaussian smearing of 0.01 eV and no symmetry, at 0 K and without vibrations, dispersion or spin–orbit coupling. The starts are the lowest form and the highest saddle of the lowest path for long-range travel that a search with elastic bands had found in r²SCAN, without strain and with an older build. That path keeps the vacancy within 5.6 Å of the guest. r²SCAN relaxed the atoms to 0.005 eV/Å without strain, and to 0.01 at each strain of the series. The saddle, to twice those forces, came from a minimum-mode search that tested its curvature and order once but not its ends, and was mostly followed by relaxations across that mode and our own Newton steps along it. HSE06 and PBEsol each moved the atoms again, without strain. Each method has its own lattice and elastic constants, and its cutoff's middle is 450 eV in r²SCAN, 390 eV in HSE06 and 390 eV in PBEsol. Each relaxed cell was searched for lower electronic states. A strained one starts from the unstrained structure and magnetic order, so another form may come lower under strain. Dipoles come from the stress less the perfect supercell's, averaged over the defect's own symmetry. Charged formation energies have Kumagai and Oba's correction, with r²SCAN's static permittivity and its slope in the strain. Their dipoles take the band edge's own slope, in place of the program's estimated offset. A barrier is a plain difference of energies.", "known_error": "This kind missed its check against measurements. The main methods missed five measured migration volumes, all small, by 93% of their mean size on average. Only one was in a host with a gap, germanium, where r²SCAN has the right sign but over twice the size. No saddle's anisotropy was checked. A migration volume can depend on the supercell's size, mostly in oxides and Ge. In r²SCAN a larger supercell changed 13 of 77 migration volumes by over 10% and 0.5 Å³, with a median of 19% among those. Ten of them were among the 32 in oxides, and two among the five in Ge.", "definitions": "Strain and stress are positive in tension. The conventional cell's a lies along x and its b in the plane of x and y, and tensors are listed as xx, yy, zz, yz, xz and xy. The elastic dipole is minus the formation energy's slope in the strain, with the atoms' chemical potentials fixed. The relaxation volume is that energy's slope in the pressure, where 1 Å³ is 6.24 meV/GPa. It's the crystal's change of volume at a fixed number of sites. An atom's listed neighbours are only its nearest, and may leave out bonds that are over about a tenth longer. So these volumes and the series leave out the new site that a vacancy's atom may take elsewhere, which its formation volume and enthalpy would include. A charged defect's values depend on where its electrons go, and have the Fermi level tied to the valence band's top unless they name the conduction band. Where a strain splits either edge, dipoles and slopes take its mean. The barrier is the saddle's energy over the lowest form's, which needn't lie beside it, and leaves out the defect's formation. The migration dipole is the saddle's less the mean over the lowest form's orientations, and a positive migration volume means that pressure raises the barrier. Under biaxial strain the crystal is a film on the named plane with a free face, and under uniaxial stress a bar along the named direction with free sides, both by linear elasticity. Slopes are for the printed orientation under each equivalent plane or direction. The series takes at each sign the one that lowers the energy most, as if the defect could turn, and does so for the form and the saddle separately, so it gives the easiest copy of this hop, which needn't be enough for long-range travel. The barrier's slopes hold only while a strain splits the lowest form's orientations by less than kT.", "notes": ["This charge needn't be the stable one at a given Fermi level."], "host_crystal": {"space_group": "F-43m", "a_b_c_Å": {"r²SCAN": [5.679, 5.679, 5.679], "HSE06": [5.683, 5.683, 5.683], "PBEsol": [5.674, 5.674, 5.674]}, "volume_per_atom_Å3": {"r²SCAN": 22.89, "HSE06": 22.94, "PBEsol": 22.84}, "bulk_modulus_GPa": {"r²SCAN": 76, "HSE06": 76, "PBEsol": 72}, "elastic_constants_in_r²SCAN_GPa": {"C11": 116, "C12": 55, "C44": 58}, "band_gap_eV": {"r²SCAN": 1.81, "HSE06": 2.09, "PBEsol": 1.34}, "gap_under_pressure_meV_per_GPa": {"r²SCAN": -19.6, "HSE06": -21.4, "PBEsol": -23.3}}, "lowest_form": {"charge": -2, "net_spin_μB": 0, "structure_in_r²SCAN": {"point_group_within_0.04_Å": "m", "in_words": "One Si has 4 As at 2.33 to 2.42 Å, and lies on a site of Al, which in the perfect crystal has 4 neighbours at a mean 2.46 Å. A site of Al, which in the perfect crystal has 4 neighbours at a mean 2.46 Å, is empty, with 4 As at 2.24 to 2.29 Å from its middle.", "nearest_atoms_Å": ["Si 1.40 -1.40 0.04", "As -2.69 2.69 1.26", "As -2.71 0.12 -1.32", "As -0.12 2.71 -1.32", "As -0.04 0.04 1.19", "As 2.79 -0.05 -1.41", "As 2.84 -2.84 1.34", "As 0.05 -2.79 -1.41"]}, "Bader_charges_and_volumes_in_r²SCAN": "Si +1.16 e and 14.8 Å³; the perfect host's Al +2.11 e and 7.2 Å³; the perfect host's As -2.11 e and 38.6 Å³", "elastic_dipole_eV": {"r²SCAN": [-6.6, -6.6, -7.6, 0.1, -0.1, -0.4], "HSE06": [-7.2, -7.2, -8.2, 0.1, -0.1, -0.4], "PBEsol": [-9.0, -9.0, -9.7, 0.2, -0.2, -0.3]}, "relaxation_volume_Å3": {"r²SCAN": -14.7, "HSE06": -16.0, "PBEsol": -20.5}, "relaxation_volume_with_the_Fermi_level_at_the_conduction_band_Å3": {"r²SCAN": -8.4, "HSE06": -9.2, "PBEsol": -13.0}}, "saddle": {"charge": -2, "net_spin_μB": 0, "structure_in_r²SCAN": {"point_group_within_0.04_Å": "m", "in_words": "One Si lies between the sites, with 1 As at 2.28 Å and 2 As at 2.68 Å. A site of Al, which in the perfect crystal has 4 neighbours at a mean 2.46 Å, is empty, with 4 As at 2.23 to 2.35 Å from its middle. A site of Al, which in the perfect crystal has 4 neighbours at a mean 2.46 Å, is empty, with 1 As at 2.20 Å, 2 As at 2.37 Å and 1 As at 2.94 Å from its middle. The host's other largest moves are As by 0.49 Å.", "nearest_atoms_Å": ["Si -0.05 0.05 -0.40", "As -2.65 2.65 1.49", "As 0.35 -0.35 1.81", "As 2.77 -2.77 1.48", "As -0.03 -2.62 -1.20", "As 2.62 0.03 -1.20", "As -2.60 -0.08 -1.21", "As 0.08 2.60 -1.21"]}, "Bader_charges_and_volumes_in_r²SCAN": "Si +0.92 e and 16.2 Å³", "elastic_dipole_eV": {"r²SCAN": [-10.3, -10.3, -2.6, -0.4, 0.4, 0.4], "HSE06": [-11.7, -11.7, -3.6, -0.3, 0.3, 0.2], "PBEsol": [-12.4, -12.4, -5.8, -0.3, 0.3, 0.4]}, "relaxation_volume_Å3": {"r²SCAN": -16.4, "HSE06": -19.1, "PBEsol": -22.7}, "relaxation_volume_with_the_Fermi_level_at_the_conduction_band_Å3": {"r²SCAN": -10.1, "HSE06": -12.2, "PBEsol": -15.2}}, "hop": {"largest_moves_between_its_ends": "Si by (-2.8, 2.8, 0.0) Å", "barrier_eV": {"r²SCAN": 2.35, "HSE06": 2.42, "PBEsol": 2.04}, "migration_dipole_eV": {"r²SCAN": [-3.4, -3.4, 4.3, -0.4, 0.4, 0.4], "HSE06": [-4.1, -4.1, 3.9, -0.3, 0.3, 0.2], "PBEsol": [-3.1, -3.1, 3.4, -0.3, 0.3, 0.4]}, "migration_volume_Å3": {"r²SCAN": -1.8, "HSE06": -3.1, "PBEsol": -2.1}, "slopes_of_the_barrier": {"meV_per_%_of_biaxial_strain": {"(0 0 1)": {"r²SCAN": 109, "HSE06": 120, "PBEsol": 97}, "(0 1 0), (1 0 0)": {"r²SCAN": -41, "HSE06": -37, "PBEsol": -34}}, "meV_per_%_of_strain_under_uniaxial_stress": {"[1 1 0]": {"r²SCAN": 50, "HSE06": 57, "PBEsol": 43}, "[1 -1 0]": {"r²SCAN": 58, "HSE06": 60, "PBEsol": 52}, "[1 0 -1], [0 1 1]": {"r²SCAN": -17, "HSE06": -15, "PBEsol": -13}, "[0 1 -1], [1 0 1]": {"r²SCAN": -24, "HSE06": -22, "PBEsol": -20}}}, "classical_rates_with_an_assumed_prefactor_of_1e13_per_s": {"at_400_°C": {"log10_of_hops_per_s": {"r²SCAN": -4.6, "HSE06": -5.1, "PBEsol": -2.3}, "factor_at_1_GPa_of_pressure": {"r²SCAN": 1.2, "HSE06": 1.4, "PBEsol": 1.3}, "range_of_the_methods_in_decades": 2.8}}}, "agreement_of_the_methods": "Each of the defect's volumes and slopes has 3 methods. Of the 11 that aren't close to zero, they agree on every sign, and their range is a median 24% of the largest size.", "series_in_r²SCAN": {"hydrostatic_pressure": {"volume_change_%": [-1.5, 0.0, 1.5], "pressure_GPa": [1.17, 0.0, -1.1], "lowest_form": {"mean_distance_from_Si_to_its_4_nearest_As_Å": [2.386, 2.396, 2.407], "mean_distance_from_an_empty_site_of_Al_to_its_neighbours_Å": [2.216, 2.25, 2.285]}, "saddle": {"mean_distance_from_Si_to_its_1_nearest_As_Å": [2.273, 2.28, 2.288], "mean_distance_from_an_empty_site_of_Al_to_its_neighbours_Å": [2.357, 2.384, 2.412]}, "barrier_eV": [2.337, 2.352, 2.362]}, "biaxial_strain_on_(0 0 1)_unless_another_is_named": {"strain_%": [-2.0, -1.0, 0.0, 1.0, 2.0], "stress_GPa": [-2.55, -1.23, 0.0, 1.15, 2.24], "volume_change_per_unit_strain": 1.05, "lowest_form": {"plane": ["(0 1 0)", "(0 1 0)", null, "(0 0 1)", "(0 0 1)"], "mean_distance_from_Si_to_its_4_nearest_As_Å": [2.38, 2.388, 2.396, 2.402, 2.407], "mean_distance_from_an_empty_site_of_Al_to_its_neighbours_Å": [2.207, 2.228, 2.25, 2.278, 2.306]}, "saddle": {"plane": ["(0 0 1)", "(0 0 1)", null, "(0 1 0)", "(0 1 0)"], "mean_distance_from_Si_to_its_1_nearest_As_Å": [2.284, 2.282, 2.28, 2.289, 2.297], "mean_distance_from_an_empty_site_of_Al_to_its_neighbours_Å": [2.345, 2.365, 2.384, 2.404, 2.424]}, "barrier_eV": [2.136, 2.245, 2.352, 2.309, 2.245]}, "uniaxial_stress_along_[1 1 0]_unless_another_is_named": {"strain_%": [-1.0, 0.0, 1.0], "stress_GPa": [-1.2, 0.0, 1.15], "volume_change_per_unit_strain": 0.52, "lowest_form": {"direction": ["[0 1 -1]", null, "[1 -1 0]"], "mean_distance_from_Si_to_its_4_nearest_As_Å": [2.392, 2.396, 2.398], "mean_distance_from_an_empty_site_of_Al_to_its_neighbours_Å": [2.239, 2.25, 2.265]}, "saddle": {"direction": ["[1 -1 0]", null, "[0 1 -1]"], "mean_distance_from_Si_to_its_1_nearest_As_Å": [2.279, 2.28, 2.287], "mean_distance_from_an_empty_site_of_Al_to_its_neighbours_Å": [2.372, 2.384, 2.393]}, "barrier_eV": [2.297, 2.352, 2.335]}}, "run_times": ["r²SCAN relaxation and search for lower states of the perfect supercell, in the DFT code (256 atoms): 180 s on 32 vCPUs (AMD EPYC).", "r²SCAN relaxation and search for lower states, in the DFT code (255 atoms): 901 s on 32 vCPUs (Intel Xeon).", "r²SCAN relaxations and searches for lower states under strain of the perfect supercell, in the DFT code, 5 runs (256 atoms): 453 to 1,077 s each on 32 vCPUs (AMD EPYC, Intel Xeon).", "r²SCAN relaxations and searches for lower states under strain, in the DFT code (255 atoms): 3,820 s on 32 vCPUs (Intel Xeon).", "r²SCAN saddle search and search for lower states, in the DFT code (255 atoms): 1,004 s on 32 vCPUs (AMD EPYC).", "r²SCAN saddle searches and searches for lower states under strain, in the DFT code (255 atoms): 6,417 s on 32 vCPUs (Intel Xeon).", "HSE06 relaxation and search for lower states of the perfect supercell, in the DFT code (256 atoms): 62 s on one H200.", "HSE06 relaxation and search for lower states, in the DFT code (255 atoms): 3,621 s on 32 vCPUs (AMD EPYC 9755).", "HSE06 saddle search and search for lower states, in the DFT code (255 atoms): 3,730 s on 32 vCPUs (AMD EPYC 9755).", "PBEsol relaxation and search for lower states of the perfect supercell, in the DFT code (256 atoms): 256 s on 16 vCPUs (AMD EPYC).", "PBEsol relaxation and search for lower states, in the DFT code (255 atoms): 1,041 s on 16 vCPUs (Intel Xeon).", "PBEsol saddle search and search for lower states, in the DFT code (255 atoms): 961 s on 16 vCPUs (AMD EPYC 9755)."]}